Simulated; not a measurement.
{"formula": "Nb2NiSi2", "space_group": "C2/m", "property": "electric field gradients and quadrupole couplings", "method": {"name": "r²SCAN", "program": "our DFT code", "known_error": "In our tests on 74 crystals, 83 quadrupole couplings of various elements lay typically 10% from the measured ones, and within 25% four times in five, though small ones can be far off."}, "notes": ["The gradients are for atoms at rest. Vzz is the tensor's principal value of largest size. A coupling is the size of eQVzz/h, for the isotope's tabulated quadrupole moment Q (Stone, IAEA, INDC(NDS)-0833, 2021). A site's number counts its element's sites in the structure's order.", "The gradient at Ni is less sure than the known error says. In our repeats of gradients over 0.3 × 10²¹ V/m² that passed our other checks, our DFT code's and VASP's sizes differed by over a quarter at 17 of 48 sites of Ni and 12 of 44 of Ir, against 4% of all others."], "caution": "Some of these results are doubtful; see the notes after them.", "values": {"sites": {"Nb1": {"Vzz_1e21_V_per_m2": -3.49, "asymmetry": 0.76, "Vzz_axis": "at 54° to its shortest bond (to Si)", "isotope": "93Nb", "quadrupole_coupling_size_MHz": 27.0, "highest_NQR_line_MHz": 4.28}, "Nb2": {"Vzz_1e21_V_per_m2": -2.48, "asymmetry": 0.43, "Vzz_axis": "at 47° to its shortest bond (to Si)", "isotope": "93Nb", "quadrupole_coupling_size_MHz": 19.2, "highest_NQR_line_MHz": 3.15}, "Ni": {"Vzz_1e21_V_per_m2": 2.94, "asymmetry": 0.25, "isotope": "61Ni", "quadrupole_coupling_size_MHz": 11.5, "highest_NQR_line_MHz": 5.82}, "Si1": {"Vzz_1e21_V_per_m2": 2.97, "asymmetry": 0.5}, "Si2": {"Vzz_1e21_V_per_m2": 1.86, "asymmetry": 0.62}}}, "structure": {"cell": {"a": 9.553, "b": 3.685, "c": 9.131, "beta": 118.12}, "sites": [["Nb", "4i", 0.0145, 0, 0.1779], ["Nb", "4i", 0.1933, 0, 0.6035], ["Ni", "4i", 0.2894, 0, 0.1506], ["Si", "4i", 0.3543, 0, 0.9372], ["Si", "4i", 0.4772, 0, 0.6156]], "relaxed_in": "r²SCAN", "starting_structure": "a calculated one from the Open Quantum Materials Database"}, "ground_state": {"method": "r²SCAN", "program": "our DFT code", "energy_above_hull_meV_per_atom": 25, "magnetic_order": "none"}, "notes_on_the_results": {"notes": ["By Löwdin's projections, Nb1's d orbitals hold 4.46 electrons, and dxy + dx²−y² − (dxz + dyz)/2 − dz² is −0.07, with z along the axis of Vzz; Nb2's d orbitals hold 4.42 electrons, and dxy + dx²−y² − (dxz + dyz)/2 − dz² is −0.06, with z along the axis of Vzz. These counts move charge from anions to cations, so they compare only between sites with like neighbours, and to about 0.03 electron. A positive imbalance makes Vzz more positive, but uneven p orbitals, which aren't counted, often outweigh it.", "At Ni, Si1 and Si2, a coarser mesh of k-points may change the gradient by up to a quarter, or by 0.04 × 10²¹ V/m² where it is small.", "The remaining notes are on the crystal's structure and ground state.", "The crystal lies 25 meV per atom above another structure of this formula, one from Alexandria in space group Immm."]}, "run_times": {"this_property": ["Our DFT code, r²SCAN single point with electric field gradients, 2 runs (10 atoms): 15 s (1,512 k-points) and 30 s (3,024 k-points) on 16 vCPUs (AMD EPYC).", "Our DFT code, r²SCAN single point (10 atoms, 675 k-points): 12 s on 16 vCPUs (AMD EPYC).", "Together these used 15 vCPU-minutes."]}}